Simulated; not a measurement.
{"formula": "RbWF6", "space_group": "P-1", "property": "band gap and magnetic moments under pressure", "method": {"name": "r²SCAN+U (U = 3 eV on W), from cells of slightly less and more volume with the shape and atoms relaxed, at 0 K", "program": "dft", "known_error": "In our tests of r²SCAN on nine mostly stiff crystals without moments, the gap's dE/d ln V was on average 1.0 eV from the measured one and its dE/dP 7 meV per GPa, though a soft crystal's error per GPa can be many times that, and those tests say nothing of a magnet's slopes."}, "notes": ["The slopes leave out spin–orbit coupling, which can change them.", "The remaining notes are on the crystal's structure and ground state.", "The gap in r²SCAN+U may be too narrow, but a U on Mo or W can also open a gap in a crystal that is really a metal.", "The magnetic orders were compared without spin–orbit coupling, which is strong on W, and can change which is lowest.", "r²SCAN+U can choose the wrong magnetic order, or give one to a crystal that really has none.", "A U can give moments to a compound with one d electron that really has none, as it does the metal SrVO₃, and VO₂, whose ions really pair.", "With a U, an order of the d orbitals can distort a crystal far more than it really does."], "caution": "Some of these results are doubtful; see the notes after them.", "values": {"gap_slope_with_pressure_meV_per_GPa": -35.8, "gap_slope_with_log_volume_eV": 0.63, "least_direct_gap_slope_with_log_volume_eV": 0.3, "log_moment_slope_with_log_volume": 0.01, "hydrostatic_bulk_modulus_GPa": 17.5}, "structure": {"cell": {"a": 4.941, "b": 5.145, "c": 5.175, "alpha": 96.52, "beta": 96.18, "gamma": 97.03}, "sites": [["Rb", "1a", 0, 0, 0], ["W", "1h", 0.5, 0.5, 0.5], ["F", "2i", 0.1877, 0.5821, 0.2939], ["F", "2i", 0.3023, 0.1866, 0.5811], ["F", "2i", 0.4348, 0.7099, 0.8113]], "relaxed_in": "r²SCAN+U (U = 3 eV on W)", "starting_structure": "a calculated one, made by putting other elements into a structure from the Materials Project or the Crystallography Open Database and relaxing it with the learned potential PET-OMat"}, "ground_state": {"method": "r²SCAN+U", "program": "dft", "energy_above_hull_meV_per_atom": 0, "band_gap_eV": 2.0, "band_gap_with_spin_orbit_eV": 1.96, "magnetic_order": "ferromagnetic", "kind_of_order_is_decided_in_this_method": false}, "notes_on_the_results": {"notes": ["With 2% less and more volume (steps of 0.02 in ln V), and the shape and atoms relaxed, in the same magnetic order, the pressure changes by +0.38 and −0.33 GPa, which is a bulk modulus of 17.5 GPa. Each 1% of volume changes a by 0.31%, b by 0.31% and c by 0.36%, and the angles too.", "The r²SCAN+U gap changes by −13 meV when squeezed and by +12 meV when stretched, so dE/d ln V is 0.63 eV and dE/dP is −35.8 meV per GPa.", "The least direct gap changes by −6 meV when squeezed and by +6 meV when stretched, so its dE/d ln V is 0.30 eV and its dE/dP is −17.0 meV per GPa.", "The integral of the spin density's size, which is 0.13 μB per atom, changes by −0.02% when squeezed and by +0.02% when stretched, so d ln m/d ln V is 0.01. The net moment doesn't change.", "A slope of under 1 eV in the volume is within the method's error, so even its sign is unsure.", "The remaining notes are on the crystal's structure and ground state.", "The crystal's relaxation began in space group R-3 with 8 atoms in the primitive cell, and didn't keep that symmetry.", "The magnetic order is undecided, since the lowest states are too close to rank with confidence.", "The gap depends on the order: in r²SCAN+U and on the same k-points, another state, with opposed spins and no net moment, has a gap that is 0.09 eV wider."]}, "run_times": {"this_property": ["r²SCAN+U relaxation in a fixed cell, 11 runs (8 atoms, 320 k-points, spin-polarised): from 23 s (1 step) to 1.8 min (7 steps) on 16 vCPUs (Intel Xeon), summing to 9.1 min.", "r²SCAN+U single point with band energies, 3 runs (8 atoms, 320 k-points, spin-polarised): from 22 s (bands at 132 k-points) to 34 s (bands at 125 k-points) on 16 vCPUs (Intel Xeon), summing to 80 s.", "Together these used 2.8 vCPU-hours."]}}